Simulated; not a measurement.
{"formula": "NiRhF6", "space_group": "Fm-3m", "property": "relaxed structure and formation energy", "method": {"name": "r²SCAN+U (U = 2.4 eV on Ni)", "program": "dft", "known_error": "On oxides and halides with a U in our tests, it missed measured formation enthalpies by 0.03 eV per atom and volumes by 1% on average. Its competing phases and elements may have used any of our builds. Put on one zero, their energies agreed within 0.13 meV per atom in nine of ten, but about one magnetic run in fifty ended in another state."}, "notes": ["A learned potential took the relaxation's first steps, and DFT finished it. No distortion of lower symmetry was looked for, except any that an order of spins or orbitals brings, so the crystal may be unstable against one.", "The hull is built from a list of measured and predicted phases of these elements, in the same method. Most of those were relaxed by a learned potential and then loosely by DFT, which in a few left the potential's cell as it was.", "The energies of the metals with a U, and of O₂, F₂ and Cl₂, each have a shift that is fitted to measured formation enthalpies.", "In our tests on fluorides of Cr and Co, the method favoured the metal's higher valence by about 0.2 eV per metal atom, which bears on the energy above the hull.", "The formation energy is relative to Ni's fitted energy, fcc Rh and F₂'s fitted energy.", "The calculation leaves out spin–orbit coupling, which is strong on Rh, and can change or remove the moments, and with them the order and any gap.", "r²SCAN+U can choose the wrong magnetic order, or give one to a crystal that really has none."], "caution": "Some of these results are doubtful; see the notes after them.", "structure": {"cell": {"a": 7.786}, "sites": [["Ni", "4a", 0, 0, 0], ["Rh", "4b", 0.5, 0.5, 0.5], ["F", "24e", 0.2543, 0, 0]], "relaxed_in": "r²SCAN+U (U = 2.4 eV on Ni)", "before_relaxation": {"source": "a calculated one from the Alexandria database", "space_group": "Fm-3m", "cell": {"a": 7.886}, "sites": [["Ni", "4a", 0, 0, 0], ["Rh", "4b", 0.5, 0.5, 0.5], ["F", "24e", 0.2537, 0, 0]]}}, "values": {"formation_energy_eV_per_atom": -1.877, "energy_above_hull_meV_per_atom": 74, "band_gap_eV": 0.34, "gap_is_direct": false, "least_direct_gap_eV": 0.4, "density_g_per_cm3": 3.88, "volume_Å3_per_atom": 14.75, "magnetic_order": "ferromagnetic", "kind_of_order_is_decided_in_this_method": true, "net_moment_μB_per_formula_unit": 3.0, "dimensions_of_bonding": 3, "is_polar": false, "nearest_neighbours_Å": {"Rh–F": 1.91, "Ni–F": 1.98}, "neighbours": {"Ni": "6 F at 1.98 Å [NiF₆ octahedron]", "Rh": "6 F at 1.91 Å [RhF₆ octahedron]", "F": "1 Rh at 1.91 Å and 1 Ni at 1.98 Å (Rh–F–Ni 180°)"}, "shortest_distances_of_other_pairs_Å": {"Ni–Rh": 3.89}, "lowest_mixture_of_other_formulas": [{"formula": "NiRh2F12", "space_group": "P-1", "share_of_atoms": 0.469, "formation_energy_eV_per_atom": -1.714, "structure_is_by_analogy": true}, {"formula": "NiF2", "space_group": "P4_2/mnm", "share_of_atoms": 0.281, "formation_energy_eV_per_atom": -2.309, "structure_is_from": "the Materials Project"}, {"formula": "RhF3", "space_group": "R-3c", "share_of_atoms": 0.25, "formation_energy_eV_per_atom": -1.827, "structure_is_from": "the Materials Project"}], "energy_above_that_mixture_meV_per_atom": 32}, "notes_on_the_results": {"notes": ["Through its 6 F, Ni shares corners with 6 Rh. Through its 6 F, Rh shares corners with 6 Ni.", "The crystal lies 74 meV per atom above another structure of this formula, one from the Materials Project in space group R-3. That structure has a formation energy of −1.951 eV per atom and 11.9 Å³ per atom, and is listed with 8 atoms in its primitive cell. On its own mesh of k-points, that structure's gap is 0.5 eV in r²SCAN+U (a full calculation may find another magnetic order, and a gap that differs by about 1 eV). The Materials Project or the COD lists a sample in that space group.", "A distortion to a lower symmetry shifts atoms by up to 0.03 Å, which is averaged out in the structure that is given. Before that averaging, Rh has 6 F (4 at 1.90 and 2 at 1.95 Å); Ni has 6 F (2 at 1.95 and 4 at 1.99 Å).", "Occupations of the d shells' natural orbitals, out of 1 for each spin, with U = 2.4 eV on Ni: Ni, majority 1.00 × 3, 0.98 × 2 and minority 1.00 × 2, 0.98, 0.09, 0.08.", "The electrons with a U may settle in several states, and this is the lowest that a search found in this cell.", "The band gap is indirect, from X to a point near k = (0.5, 0.5, 0.03). Both edges of the gap belong to the minority spin. The least direct gap within one spin lies at a point near k = (1, 0.32, 0). Here k is in the reciprocal axes of the conventional cell.", "The crystal has moments on Rh, which has no U, and in our tests on such compounds the gap in r²SCAN+U was typically a third of HSE06's."]}, "run_times": {"relaxation_and_ground_state": ["The learned potential PET-OMat, first guess at the structure, which DFT may not use (8 atoms): 14 s on 4 vCPUs (AMD EPYC).", "r²SCAN+U single point, 15 runs (spin-polarised): from 7 s (8 atoms, 4×4×4 k-mesh) to 65 s (32 atoms, 54 k-points, light settings) on 4 vCPUs (AMD EPYC), summing to 3.5 min.", "r²SCAN+U search for the lowest filling of the orbitals, 3 runs (8 atoms, 3×3×3 k-mesh, spin-polarised, light settings): 6 to 47 s each on 4 vCPUs (AMD EPYC), summing to 93 s.", "r²SCAN+U relaxation (8 atoms, 7×7×7 k-mesh, spin-polarised, 4 steps): 37 s on 4 vCPUs (AMD EPYC).", "r²SCAN+U relaxation (8 atoms, 7×7×7 k-mesh, spin-polarised, 7 steps): 38 s on 16 vCPUs (AMD EPYC).", "r²SCAN+U single point, 18 runs: from 6 s (8 atoms, 6×6×6 k-mesh, light settings) to 18 s (16 atoms, 150 k-points, spin-polarised) on 4 vCPUs (AMD EPYC), summing to 3.2 min.", "r²SCAN+U single point, 6 runs (spin-polarised): from 11 s (16 atoms, 256 k-points) to 25 s (32 atoms, 54 k-points, light settings) on 16 vCPUs (AMD EPYC), summing to 1.8 min.", "r²SCAN+U relaxation, 3 runs (spin-polarised): from 15 s (16 atoms, 72 k-points, 6 steps) to 77 s (32 atoms, 54 k-points, 5 steps) on 16 vCPUs (AMD EPYC), summing to 1.8 min.", "r²SCAN+U relaxation (8 atoms, 144 k-points, spin-polarised, 8 steps): 29 s on 4 vCPUs (AMD EPYC).", "r²SCAN+U single point with band energies (8 atoms, 7×7×7 k-mesh, bands at 109 k-points, spin-polarised): 10 s on 16 vCPUs (AMD EPYC).", "r²SCAN+U single point with band energies (8 atoms, 7×7×7 k-mesh, bands at 22 k-points, spin-polarised): 12 s on 4 vCPUs (AMD EPYC).", "Together these used 1.8 vCPU-hours."]}}